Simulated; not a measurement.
{"reaction": "PH2Ph → PH2 + Ph", "what": "Loss of Ph from phenylphosphine as a radical, in the gas", "ligands": {"Ph": "phenyl"}, "about": "Each species is calculated as one uncharged molecule in vacuum, in its lowest form found, whatever its form in a real solid, liquid or vapour. Molecules are chosen to fill series, and some have never been made.", "series": ["Loss of Ph from MH2Ph as a radical, in the gas", "Loss of X from PH2X as a radical, in the gas", "Loss of Ph from PPhZ2 as a radical, in the gas"], "method": {"program": "The DFT code, in Gaussian basis sets, with all electrons and scalar relativity (X2C).", "structures": "Shapes, conformers and spins were searched with the learned potential OrbMol-v2. The lowest few of each spin were then relaxed in PBE0-D3(BJ), which also gave the harmonic vibrations. That used x2c-TZVPPall on C and H, and the energies' basis on other atoms.", "energies": "Single points on those structures, each with a search for lower electronic states, in x2c-TZVPPall (quadruple zeta from K on) with added diffuse functions, and with no counterpoise correction. Open shells are unrestricted, and so is a singlet where that lowers it. Each species has the spin that is lowest in ωB97M-V, which is the main method. ωB97M(2) is a double hybrid.", "CCSD(T)": "On restricted Hartree–Fock orbitals, in x2c-TZVPPall, plus MP2's change on going to x2c-QZVPPall with added diffuse functions. Hf to Hg instead have cc-pwCVTZ-PP and cc-pwCVQZ-PP, with core potentials. The valence is correlated, with any shells just under it, and the rest is frozen. It isn't extrapolated to a complete basis.", "thermal_terms": "An ideal gas at 1 bar, of rigid rotors with PBE0-D3(BJ)'s unscaled harmonic vibrations. The entropy of modes under about 100 cm⁻¹ is damped by Grimme's formula. Only one conformer counts, so entropies and free energies of floppy molecules are rough. All the methods share these terms, and the spin–orbit shift.", "charges_and_bond_orders": "Intrinsic charges and spin populations come from the DFT code's own form of intrinsic atomic orbitals, and bond orders are Wiberg–Mayer indices in similar orbitals.", "spin_orbit_coupling": "Only degenerate radicals' first-order lowering is counted, from their PBE0 orbitals, or for a free atom from the DFT code's built-in PBE atom."}, "check_against_measurements": "This reaction counts as unchecked, as the check had too few cases like it. On 36 measured main-group bond enthalpies (nearly all to H, halogens or alkyls, and none of them to Ga or In), ωB97M-V is off by a mean of 10 kJ/mol (3.1%), and passes the marks that were set beforehand.", "check_of_the_search": "Of 139 random reactions that were searched again, with 2.5 times the effort and other random starts, 0 of 263 species and 2 of 32 saddles came out over 4 kJ/mol lower. The largest fall in a barrier was 41 kJ/mol (13%). The reaction enthalpies moved by a mean of 0.1 kJ/mol (0.04%). That leaves out 1 whose repeat hadn't ended.", "doubts": ["Some of these results are doubtful; see the notes after them."], "products_less_reactants": {"enthalpy_at_298_K_kJ_per_mol": {"ωB97M-V": 349.9, "PBE0-D3(BJ)": 337.0, "r²SCAN-D4": 316.0, "ωB97M(2)": 352.5, "CCSD(T)": 341.2}, "agreement": "The 5 values agree on its sign. They span 37 kJ/mol, or 10% of ωB97M-V's.", "its_parts_kJ_per_mol": {"ωB97M-V electronic energy": 365.0, "spin–orbit shift": 0.0, "PBE0-D3(BJ) zero-point energy": -19.1, "heating to 298 K": 4.0}, "PBE0-D3(BJ)_entropy_at_298_K_J_per_mol_K": 156, "ωB97M-V_Gibbs_energy_at_1_bar_kJ_per_mol": {"298 K": 304, "500 K": 271, "700 K": 239}, "D3(BJ)_dispersion's_part_of_PBE0's_value_kJ_per_mol": 10.1}, "the_broken_bond_in_PBE0-D3(BJ)": {"ligand": "Ph", "distances_Å": {"P–C": 1.834}, "bond_order": 0.99, "relaxed_force_constant_N_per_m": 304, "ligand's_intrinsic_charge_e": -0.16, "ligand's_Bader_charge_e": -0.52, "electronic_energy_to_part_the_unrelaxed_fragments_kJ_per_mol": 362, "their_relaxation_afterwards_kJ_per_mol": {"the rest": 0, "the ligand": -11}}, "ceilings_on_the_rate": {"method": "A rough ceiling, as no path was searched: the equilibrium constant, times the rate at which the two products would rejoin if every collision of hard spheres 5 Å across did so, and at most kT/h. A barrier to rejoining, a change of spin or the need to line up makes the real rate lower, perhaps by powers of ten. It's the forward rate alone, in the high-pressure limit, so a small molecule at a reactor's pressure can be far slower, and a surface far faster. The rates aren't checked against measurements, and an error of 10 kJ/mol changes one 8-fold at 300 °C. The methods share their entropies, whose error can be tenfold too, and isn't in the spread.", "200 °C": {"log10_of_the_rate_per_s": {"ωB97M-V": -20.5, "PBE0-D3(BJ)": -19.1, "r²SCAN-D4": -16.7, "ωB97M(2)": -20.8, "CCSD(T)": -19.5}, "spread_across_methods_in_powers_of_ten": 4.0, "in_ωB97M-V": {"set_by": "the products' parting", "ΔH_kJ_per_mol": 350, "log10_of_the_prefactor_of_exp(−ΔH/RT)_per_s": 18.1}}, "300 °C": {"log10_of_the_rate_per_s": {"ωB97M-V": -13.8, "PBE0-D3(BJ)": -12.6, "r²SCAN-D4": -10.7, "ωB97M(2)": -14.0, "CCSD(T)": -13.0}, "spread_across_methods_in_powers_of_ten": 3.3, "in_ωB97M-V": {"set_by": "the products' parting", "ΔH_kJ_per_mol": 349, "log10_of_the_prefactor_of_exp(−ΔH/RT)_per_s": 18.0}}, "400 °C": {"log10_of_the_rate_per_s": {"ωB97M-V": -9.0, "PBE0-D3(BJ)": -8.0, "r²SCAN-D4": -6.4, "ωB97M(2)": -9.2, "CCSD(T)": -8.4}, "spread_across_methods_in_powers_of_ten": 2.8, "in_ωB97M-V": {"set_by": "the products' parting", "ΔH_kJ_per_mol": 348, "log10_of_the_prefactor_of_exp(−ΔH/RT)_per_s": 18.0}}}, "species": [{"species": "PH2Ph", "name": "phenylphosphine", "formula": "C6H7P", "spin": "singlet", "starts_relaxed": {"by the learned potential": 24, "by DFT, until clearly higher": 1}, "in_PBE0-D3(BJ)": {"bonds_to_the_centre": [{"ligand": "H", "count": 2, "distances_Å": {"P–H": 1.421}, "bond_order": 0.97, "relaxed_force_constant_N_per_m": 326, "ligand's_intrinsic_charge_e": -0.01}, {"ligand": "Ph", "count": 1, "distances_Å": {"P–C": 1.834}, "bond_order": 0.99, "relaxed_force_constant_N_per_m": 304, "ligand's_intrinsic_charge_e": -0.16}], "angles_degrees": {"C–P–H": [98], "H–P–H": [93]}, "centre's_charge_e": {"intrinsic": 0.17, "Bader": 1.54}, "dipole_moment_D": 1.36, "highest_filled_level_eV": -7.34, "orbital_gap_eV": 6.48, "zero_point_energy_kJ_per_mol": 285.0, "entropy_at_298_K_J_per_mol_K": 345, "strongest_harmonic_infrared_bands_[cm⁻¹,km/mol]": [[717, 23], [745, 63], [818, 50], [2391, 101], [3204, 20]], "atoms_Å": "P 0.000 0.000 0.000; H -0.937 0.337 -1.013; H 0.236 1.362 0.327; C -1.094 -1.597 1.982; C -1.972 -1.943 3.000; C -2.965 -1.058 3.387; C -3.079 0.173 2.753; C -2.205 0.514 1.735; C -1.201 -0.368 1.336; H -0.314 -2.288 1.683; H -1.876 -2.903 3.491; H -3.651 -1.324 4.182; H -3.854 0.868 3.054; H -2.301 1.475 1.244"}}, {"species": "PH2", "name": "phosphorus dihydride", "formula": "H2P", "spin": "doublet", "⟨S²⟩_in_ωB97M-V": 0.753, "starts_relaxed": {"by the learned potential": 8, "by DFT, until clearly higher": 3}, "in_PBE0-D3(BJ)": {"bonds_to_the_centre": [{"ligand": "H", "count": 2, "distances_Å": {"P–H": 1.423}, "bond_order": 1.0, "relaxed_force_constant_N_per_m": 329, "ligand's_intrinsic_charge_e": 0.01}], "angles_degrees": {"H–P–H": [91]}, "centre's_charge_e": {"intrinsic": -0.02, "Bader": 1.03}, "centre's_intrinsic_spin_population": 1.05, "dipole_moment_D": 0.58, "highest_filled_level_eV": -7.24, "orbital_gap_eV": 4.13, "zero_point_energy_kJ_per_mol": 35.3, "entropy_at_298_K_J_per_mol_K": 213, "strongest_harmonic_infrared_bands_[cm⁻¹,km/mol]": [[1116, 17], [2388, 48], [2398, 57]], "atoms_Å": "P 0.000 0.000 0.000; H -0.328 -0.285 1.355; H 1.155 -0.830 0.067"}}, {"species": "Ph", "name": "phenyl radical", "formula": "C6H5", "smiles": "[c]1ccccc1", "spin": "doublet", "⟨S²⟩_in_ωB97M-V": 0.759}], "notes_on_the_results": {"doubts": ["In PBE0-D3(BJ), PH2Ph keeps 1 stray imaginary mode, of up to 47i cm⁻¹, which pushing the atoms that way didn't remove."]}, "run_times": ["search over shapes, conformers and spins, with the learned potential OrbMol-v2, 3 runs (3 to 14 atoms): 6 to 34 s each on 4 vCPUs (AMD EPYC, Intel Xeon).", "PBE0-D3(BJ) relaxations and vibrations, in the DFT code, 3 runs (3 to 14 atoms): 12 to 110 s each on 4 vCPUs (AMD EPYC).", "single points in four functionals, with PBE0's charges and bond orders, in the DFT code, 3 runs (3 to 14 atoms): 11 to 109 s each on 4 vCPUs (AMD EPYC).", "CCSD(T) in a triple-zeta basis, and MP2 in a quadruple-zeta one, in the DFT code, 2 runs (11 to 14 atoms): 76 to 132 s each on 16 vCPUs (AMD EPYC, Intel Xeon).", "CCSD(T) in a triple-zeta basis, and MP2 in a quadruple-zeta one, in the DFT code (3 atoms): 4 s on 4 vCPUs (AMD EPYC).", "PBE0-D3(BJ) single points of the two unrelaxed fragments, in the DFT code (3 atoms): 7 s on 4 vCPUs (AMD EPYC)."]}